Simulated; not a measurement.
{"formula": "CePd2Ga3", "space_group": "P6/mmm", "property": "a calculation that gave no result", "of": {"calculation": "the Boltzmann equation for a magnet"}, "method": {"name": "An attempt at harmonic phonons and their coupling to each spin's electrons by linear response in PBEsol, without spin–orbit coupling, and then at the Boltzmann equation", "program": "dft"}, "notes": ["The remaining notes are on the crystal's structure and ground state.", "r²SCAN leaves the 4f electron of trivalent Ce at the Fermi level, which can make an insulator a metal. A partly filled 4f shell has several states in r²SCAN, and a calculation can end in one that is up to 0.1 eV per atom above the lowest.", "r²SCAN can give a metal moments that are too large, or that the real one lacks, and can choose the wrong order."], "caution": "The crystal's structure or ground state is in some doubt; see the notes after the results.", "structure": {"cell": {"a": 5.382, "c": 4.29}, "sites": [["Ce", "1a", 0, 0, 0], ["Pd", "2c", "1/3", "2/3", 0], ["Ga", "3g", 0.5, 0, 0.5]], "relaxed_in": "r²SCAN", "starting_structure": "a measured one from the Crystallography Open Database"}, "ground_state": {"method": "r²SCAN", "program": "dft", "energy_above_hull_meV_per_atom": 13, "magnetic_order": "antiferromagnetic", "kind_of_order_is_decided_in_this_method": false}, "notes_on_the_results": {"notes": ["It was stopped before it finished.", "The remaining notes are on the crystal's structure and ground state.", "The magnetic order is undecided, since the lowest states are too close to rank with confidence."]}, "run_times": {"this_calculation": ["PBEsol single point (12 atoms, 45 k-points, spin-polarised): 12 s on 4 vCPUs (Intel Xeon).", "PBEsol single point (12 atoms, 500 k-points, spin-polarised): 20 s on 16 vCPUs (Intel Xeon).", "PBEsol relaxation (12 atoms, 180 k-points, spin-polarised, 5 steps): 16 s on 16 vCPUs (Intel Xeon).", "PBEsol DFPT electron–phonon coupling with its ground state and Boltzmann resistivity, unfinished (12 atoms, 128 k-points, 16-point q-mesh, spin-polarised): 20 h on 60 vCPUs (Intel Xeon).", "Together these used 1200 vCPU-hours."]}}